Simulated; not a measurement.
{"formula": "Ca4ZnIn", "space_group": "C2/c", "property": "relaxed structure and formation energy", "method": {"name": "r²SCAN", "program": "dft", "known_error": "On alloys and other crystals with few anions or none in our tests, it missed measured formation enthalpies by 0.05 eV per atom and volumes by 1.5% on average. Its competing phases and elements may have used any of our builds. Put on one zero, their energies agreed within 0.13 meV per atom in nine of ten, but about one magnetic run in fifty ended in another state."}, "notes": ["A learned potential took the relaxation's first steps, and DFT finished it. No distortion of lower symmetry was looked for, except any that an order of spins or orbitals brings, so the crystal may be unstable against one.", "The hull is built from a list of measured and predicted phases of these elements, in the same method. Most of those were relaxed by a learned potential and then loosely by DFT, which in a few left the potential's cell as it was.", "The states at the Fermi level are averaged over about 0.1 eV.", "A label such as Ca1 counts that element's sites, in the structure's order.", "The formation energy is relative to fcc Ca, hcp Zn and tetragonal In.", "Our list of phases has no other structure of this formula, so none was compared."], "values": {"formation_energy_eV_per_atom": -0.283, "energy_above_hull_meV_per_atom": 60, "cohesive_energy_eV_per_atom": 2.32, "band_gap_eV": 0.0, "states_at_fermi_level_per_eV_per_atom": 0.53, "unenhanced_sommerfeld_coefficient_mJ_per_K2_per_mol_of_atoms": 1.26, "density_g_per_cm3": 2.97, "volume_Å3_per_atom": 31.69, "magnetic_order": "none", "dimensions_of_bonding": 3, "is_polar": false, "nearest_neighbours_Å": {"Zn–Zn": 2.97, "Ca–Zn": 3.1, "Ca–In": 3.31}, "neighbours": {"Ca1": "2 Zn at 3.10 and 3.12 Å, 2 In at 3.31 and 3.44 Å and 8 Ca at 3.55 to 4.05 Å", "Ca2": "2 Zn at 3.24 and 3.29 Å, 3 In (1 at 3.43, 1 at 3.51 and 1 at 3.58 Å) and 8 Ca at 3.47 to 4.05 Å", "Zn": "2 Zn at 2.97 Å and 8 Ca at 3.10 to 3.29 Å", "In": "10 Ca at 3.31 to 3.58 Å"}, "lowest_mixture_of_other_formulas": [{"formula": "Ca5Zn2In", "space_group": "I4/mcm", "share_of_atoms": 0.444, "formation_energy_eV_per_atom": -0.321, "structure_is_from": "Alexandria"}, {"formula": "Ca8In3", "space_group": "P-1", "share_of_atoms": 0.407, "formation_energy_eV_per_atom": -0.423, "structure_is_from": "the Materials Project"}, {"formula": "Ca5Zn3", "space_group": "I4/mcm", "share_of_atoms": 0.148, "formation_energy_eV_per_atom": -0.191, "structure_is_from": "the Materials Project"}], "energy_above_that_mixture_meV_per_atom": 60}, "structure": {"cell": {"a": 9.436, "b": 14.392, "c": 5.942, "beta": 109.52}, "sites": [["Ca", "8f", 0.1192, 0.1749, 0.0633], ["Ca", "8f", 0.1949, 0.4269, 0.346], ["Zn", "4e", 0, 0.0011, 0.25], ["In", "4e", 0, 0.6328, 0.25]], "relaxed_in": "r²SCAN", "before_relaxation": {"source": "a calculated one from the Alexandria database", "space_group": "C2/c", "cell": {"a": 9.479, "b": 14.348, "c": 6.007, "beta": 109.9}, "sites": [["Ca", "8f", 0.1187, 0.176, 0.0646], ["Ca", "8f", 0.1971, 0.4256, 0.3443], ["Zn", "4e", 0, 0.0005, 0.25], ["In", "4e", 0, 0.6306, 0.25]]}}, "notes_on_the_results": {"notes": ["No moments survive from a start with parallel spins."]}, "run_times": {"relaxation_and_ground_state": ["The learned potential PET-MAD, first guess at the structure, which DFT may not use (12 atoms): 17 s on 4 vCPUs (AMD EPYC).", "r²SCAN single point, 2 runs (12 atoms): 14 s (96 k-points, light settings) and 35 s (24 k-points, spin-polarised) on 4 vCPUs (AMD EPYC).", "r²SCAN single point, 2 runs (12 atoms): 17 s (270 k-points) and 20 s (96 k-points, spin-polarised, light settings) on 16 vCPUs (AMD EPYC).", "r²SCAN relaxation (12 atoms, 112 k-points, 5 steps): 13 s on 16 vCPUs (AMD EPYC).", "r²SCAN single point with band energies (12 atoms, 144 k-points, bands at 200 k-points): 20 s on 16 vCPUs (AMD EPYC).", "Together these used 23 vCPU-minutes."]}}